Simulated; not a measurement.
{"material": "amorphous SiO₂/largely crystalline HfO₂ with an oxide layer of 50% Ca and 50% Mg", "family": "dipole layers between amorphous silica and largely crystalline hafnia", "design": {"dopant": "Mg", "codopant": "Ca", "share": 50}, "added_cations_1e14_per_cm2": {"Ca": 3.63, "Mg": 3.63}, "method": "Learned potentials made this structure. NEP89 quenched the two films, and PET-MAD relaxed them, and then, with every mass set to 25 u, melted the middle of the stack at 5000 K, held it at 3200 K for 4.5 ps, cooled it to 1400 K in 9 ps and then to 100 K, and relaxed it. r²SCAN at 500 eV (PAW, Γ point, dipole correction) then relaxed it for up to 12 steps, towards 0.12 eV/Å. Atoms tagged 0 stayed where the potentials put them, and those tagged 2 moved as one body. The undoped stacks' and crystalline oxides' values were calculated beforehand in the DFT code, with the same PAW files. A threshold shift is the vacuum step of a blank, which is the same stack with a layer of HfO₂, less this stack's.", "check_against_measurements": "This method missed its check: for six elements, differences between mean shifts were 0.32 V off, where 0.25 was allowed and predicting no change gives 0.44. That supports a large change's direction, and not its size. The other quantities are unchecked. No measured shift was compared for Ca.", "limits": "There is no silicon channel, gate metal or fixed charge, and the layer was put at the interface by hand. The potentials have no explicit long-range electrostatics. PET-MAD's energies favour large dipoles more than r²SCAN's do, so it probably exaggerates differences between layers. The slab's free faces can set its gap. The melt's height is fixed by an assumed volume for each oxide, which the added thickness mostly repeats.", "note": "This is one small glass. Its step scatters from glass to glass by 0.6 to 1.2 V, depending on the layer, so only the mean of many is a prediction. A state's shares are as the DFT code divides it among the atoms, and another division would give other shares.", "zero_of_the_shifts": "The blank only adds HfO₂ to HfO₂, which should shift nothing, yet its vacuum step lies 0.26 ± 0.05 V from that of the stack with no layer, for an unknown cause. So the zero of these shifts is unsure by about that much, and those from the blank were mostly more negative than the measured ones.", "threshold_shift_of_all_cells_V": {"mean": -0.598, "standard_error": 0.076, "cells": 128, "mean_from_the_stack_with_no_layer": -0.333}, "r2SCAN": {"vacuum_step_hafnia_less_silica_eV": -0.334, "slab_gap_eV": 3.627, "highest_filled_state_shares": {"Si": 0.0, "O": 0.94, "Hf": 0.06, "Mg": 0.0, "Ca": 0.0}, "lowest_empty_state_shares": {"Si": 0.05, "O": 0.51, "Hf": 0.38, "Mg": 0.05, "Ca": 0.02}, "threshold_shift_V": -0.826, "largest_force_left_eV_per_angstrom": 0.101, "dopants": {"Ca": {"effective_coordination_number": 5.33, "oxygen_bond_angstrom": 2.363, "share_of_its_oxygens_on_Si": 0.43, "share_of_its_oxygens_on_Hf": 0.65}, "Mg": {"effective_coordination_number": 4.12, "oxygen_bond_angstrom": 2.038, "share_of_its_oxygens_on_Si": 0.92, "share_of_its_oxygens_on_Hf": 0.23}}, "Si_O_Si_bridges": 40, "oxygens_on_one_Si": 16, "O_O_bonds": 0}, "structure_from_the_learned_potentials": {"cell_angstrom": [10.5, 10.5, 29.0], "elements": "Si Si O O Si O Si O Si Si O O O O O O Si O O Si O O Si O O O O O Si O O O O Si O O Si Si O O Si O Si Si O O Si Si O O O O O O Si O O O O O O O Si O O Si O Si Si O O Si O O O O O O Hf O Hf O O O Hf O O O O O O O Hf O O Hf O O O Hf O Hf Hf Hf Hf O Hf O Hf Hf O Hf O O O O O Hf O O Hf Hf O O Hf Hf O O O O O O O O O Hf Hf O O O Hf O Hf Hf Mg O O Ca Mg O O O Mg Ca Ca Ca O O Mg O", "tags": "0101000011100001110111100100111111100110000111000101011000111001111011102221111221112111112212221111212212212112212121122121211112111222112111121111111111111111", "positions_angstrom": [[4.026, 0.804, 6.317], [0.441, 3.441, 14.178], [7.85, 9.579, 5.471], [7.615, 6.533, 10.232], [6.425, 9.243, 6.229], [7.815, 1.216, 8.685], [9.622, 6.257, 6.146], [5.628, 2.714, 8.965], [8.823, 8.726, 13.579], [4.798, 5.89, 13.297], [3.719, 1.951, 14.009], [0.784, 2.546, 5.626], [5.471, 4.987, 5.678], [0.204, 5.222, 5.446], [9.85, 6.064, 7.765], [2.05, 9.454, 9.1], [7.122, 2.414, 9.525], [0.306, 8.675, 10.776], [6.724, 6.075, 7.738], [6.991, 5.421, 9.213], [0.502, 4.507, 10.08], [3.364, 3.886, 10.315], [3.412, 3.491, 14.353], [9.876, 7.841, 5.8], [8.093, 5.905, 5.637], [5.379, 3.19, 12.254], [2.8, 4.302, 5.566], [1.184, 4.244, 7.639], [6.843, 7.143, 11.539], [7.026, 1.704, 10.978], [1.35, 6.669, 9.177], [4.002, 7.305, 13.04], [5.594, 8.155, 11.121], [4.589, 3.969, 9.293], [3.575, 9.744, 12.156], [3.598, 0.368, 7.851], [8.024, 10.09, 8.595], [1.583, 8.169, 9.892], [5.51, 5.192, 9.808], [4.524, 2.376, 6.161], [1.084, 0.961, 5.93], [5.212, 10.276, 5.845], [9.383, 9.387, 6.041], [6.664, 2.316, 12.503], [1.53, 8.49, 17.18], [2.206, 1.542, 9.894], [1.238, 4.073, 6.027], [2.177, 0.593, 8.64], [4.113, 4.438, 7.818], [8.114, 2.958, 12.84], [6.049, 7.687, 5.83], [9.327, 9.975, 12.558], [2.629, 0.649, 5.449], [8.406, 9.519, 10.06], [4.088, 8.319, 11.719], [6.734, 9.429, 7.831], [9.28, 9.691, 7.646], [1.032, 0.646, 7.517], [7.788, 3.946, 9.308], [0.636, 2.634, 12.758], [7.933, 7.777, 12.544], [10.432, 10.447, 5.348], [4.257, 4.004, 6.261], [6.26, 1.077, 13.519], [6.071, 5.918, 12.306], [9.72, 9.919, 10.949], [10.11, 0.965, 10.789], [0.467, 5.274, 8.659], [5.774, 4.641, 15.691], [2.849, 7.547, 10.83], [10.25, 7.99, 13.99], [6.55, 6.152, 6.144], [5.553, 9.776, 22.84], [8.019, 8.356, 21.497], [3.003, 9.899, 22.953], [4.291, 10.072, 18.877], [9.701, 2.801, 15.014], [9.548, 9.838, 18.795], [5.402, 1.297, 18.667], [0.026, 9.927, 22.996], [9.855, 1.352, 22.643], [6.93, 8.101, 17.292], [0.26, 8.198, 20.927], [6.23, 5.184, 17.121], [9.622, 4.69, 22.51], [6.728, 10.138, 19.239], [4.024, 7.908, 17.616], [8.539, 5.793, 15.579], [4.195, 2.841, 19.195], [0.306, 4.805, 20.897], [3.114, 6.557, 22.881], [8.043, 4.504, 21.326], [7.975, 2.779, 16.922], [0.618, 3.016, 22.79], [8.488, 6.382, 22.971], [6.774, 9.961, 21.27], [5.5, 8.26, 20.771], [3.836, 9.813, 15.472], [5.482, 4.853, 20.903], [2.939, 9.984, 17.422], [5.582, 1.3, 21.034], [5.607, 8.365, 18.725], [4.258, 8.239, 22.392], [1.948, 3.012, 21.264], [5.101, 0.84, 15.197], [2.77, 8.266, 20.977], [1.659, 9.962, 21.347], [10.452, 4.98, 13.91], [4.31, 1.052, 22.644], [0.26, 1.001, 18.734], [6.9, 3.578, 15.239], [9.68, 8.031, 22.548], [0.428, 6.442, 22.852], [3.674, 5.116, 17.964], [2.848, 4.804, 21.036], [6.667, 2.951, 18.495], [5.835, 1.743, 23.652], [5.312, 4.521, 18.921], [1.558, 9.91, 19.297], [8.705, 2.962, 23.352], [6.984, 6.331, 21.454], [2.541, 6.601, 17.261], [8.093, 0.872, 21.922], [0.245, 1.166, 20.906], [4.377, 4.94, 22.546], [10.466, 6.496, 15.363], [0.818, 5.286, 17.01], [9.614, 7.68, 16.912], [4.35, 3.817, 15.663], [3.534, 3.016, 22.715], [9.336, 6.571, 19.13], [8.053, 9.38, 14.763], [1.487, 6.53, 19.151], [5.606, 6.768, 22.828], [2.788, 1.148, 21.123], [1.741, 6.466, 21.283], [0.023, 4.878, 18.817], [6.622, 1.077, 16.617], [6.066, 4.295, 23.332], [9.264, 1.502, 17.51], [0.122, 8.222, 18.69], [4.151, 1.34, 16.994], [8.008, 6.43, 17.506], [6.895, 2.809, 22.412], [0.737, 2.581, 10.699], [1.562, 0.963, 17.243], [5.49, 5.909, 14.749], [2.381, 8.653, 14.202], [9.449, 1.53, 12.777], [8.836, 4.346, 17.891], [2.066, 6.744, 15.295], [1.897, 3.499, 14.957], [2.301, 5.433, 10.67], [2.641, 3.034, 17.407], [3.898, 1.578, 11.649], [8.245, 9.875, 16.89], [1.029, 3.019, 19.153], [6.569, 6.435, 19.293], [8.464, 4.322, 14.216], [3.595, 4.753, 13.291]]}, "structure_after_r2SCAN": {"cell_angstrom": [10.5, 10.5, 29.0], "elements": "Si Si O O Si O Si O Si Si O O O O O O Si O O Si O O Si O O O O O Si O O O O Si O O Si Si O O Si O Si Si O O Si Si O O O O O O Si O O O O O O O Si O O Si O Si Si O O Si O O O O O O Hf O Hf O O O Hf O O O O O O O Hf O O Hf O O O Hf O Hf Hf Hf Hf O Hf O Hf Hf O Hf O O O O O Hf O O Hf Hf O O Hf Hf O O O O O O O O O Hf Hf O O O Hf O Hf Hf Mg O O Ca Mg O O O Mg Ca Ca Ca O O Mg O", "tags": "0101000011100001110111100100111111100110000111000101011000111001111011102221111221112111112212221111212212212112212121122121211112111222112111121111111111111111", "positions_angstrom": [[4.026, 0.804, 6.317], [0.496, 3.489, 14.079], [7.85, 9.579, 5.471], [7.608, 6.55, 10.227], [6.425, 9.243, 6.229], [7.815, 1.216, 8.685], [9.622, 6.257, 6.146], [5.628, 2.714, 8.965], [8.844, 8.787, 13.543], [4.8, 5.995, 13.293], [3.721, 1.993, 13.908], [0.784, 2.546, 5.626], [5.471, 4.987, 5.678], [0.204, 5.222, 5.446], [9.85, 6.064, 7.765], [2.05, 9.458, 9.083], [7.124, 2.418, 9.518], [0.31, 8.698, 10.766], [6.724, 6.075, 7.738], [6.984, 5.43, 9.218], [0.485, 4.513, 10.075], [3.348, 3.891, 10.298], [3.447, 3.538, 14.254], [9.876, 7.841, 5.8], [8.093, 5.905, 5.637], [5.391, 3.221, 12.154], [2.8, 4.302, 5.566], [1.184, 4.244, 7.639], [6.852, 7.201, 11.523], [7.044, 1.687, 10.957], [1.351, 6.672, 9.182], [4.019, 7.404, 13.025], [5.598, 8.2, 11.085], [4.59, 3.972, 9.297], [3.564, 9.805, 12.081], [3.598, 0.368, 7.851], [8.024, 10.09, 8.595], [1.583, 8.18, 9.885], [5.505, 5.2, 9.811], [4.524, 2.376, 6.161], [1.084, 0.961, 5.93], [5.212, 10.276, 5.845], [9.383, 9.387, 6.041], [6.681, 2.361, 12.444], [1.58, 8.546, 17.044], [2.219, 1.555, 9.876], [1.238, 4.073, 6.027], [2.177, 0.593, 8.64], [4.113, 4.438, 7.818], [8.126, 3.034, 12.738], [6.049, 7.687, 5.83], [9.359, 10.033, 12.535], [2.629, 0.649, 5.449], [8.408, 9.524, 10.058], [4.09, 8.375, 11.679], [6.734, 9.429, 7.831], [9.28, 9.691, 7.646], [1.032, 0.646, 7.517], [7.782, 3.955, 9.306], [0.704, 2.676, 12.671], [7.952, 7.847, 12.504], [10.432, 10.447, 5.348], [4.257, 4.004, 6.261], [6.29, 1.149, 13.487], [6.086, 5.994, 12.322], [9.729, 9.95, 10.927], [10.122, 0.986, 10.733], [0.467, 5.274, 8.659], [5.814, 4.678, 15.608], [2.856, 7.574, 10.817], [10.264, 8.041, 13.936], [6.55, 6.152, 6.144], [5.663, 9.83, 22.727], [8.128, 8.411, 21.385], [3.113, 9.954, 22.841], [4.354, 10.123, 18.806], [9.75, 2.81, 14.87], [9.627, 9.894, 18.688], [5.457, 1.34, 18.595], [0.136, 9.981, 22.884], [9.964, 1.407, 22.531], [6.976, 8.136, 17.192], [0.367, 8.246, 20.814], [6.313, 5.151, 17.049], [9.731, 4.744, 22.398], [6.806, 10.178, 19.114], [4.066, 7.98, 17.527], [8.589, 5.812, 15.507], [4.235, 2.896, 19.112], [0.424, 4.863, 20.789], [3.224, 6.611, 22.768], [8.152, 4.559, 21.214], [7.98, 2.868, 16.877], [0.728, 3.07, 22.677], [8.597, 6.437, 22.858], [6.884, 10.015, 21.158], [5.607, 8.308, 20.664], [3.876, 9.871, 15.38], [5.599, 4.895, 20.802], [2.986, 10.038, 17.358], [5.692, 1.355, 20.922], [5.665, 8.414, 18.625], [4.367, 8.293, 22.279], [2.057, 3.066, 21.152], [5.105, 0.912, 15.136], [2.88, 8.32, 20.865], [1.769, 10.017, 21.234], [10.5, 5.024, 13.815], [4.419, 1.107, 22.532], [0.311, 1.074, 18.621], [6.948, 3.64, 15.127], [9.79, 8.086, 22.436], [0.537, 6.497, 22.74], [3.748, 5.171, 17.83], [2.958, 4.858, 20.924], [6.731, 2.996, 18.487], [5.945, 1.797, 23.539], [5.36, 4.554, 18.842], [1.638, 9.971, 19.181], [8.815, 3.017, 23.24], [7.093, 6.385, 21.341], [2.609, 6.657, 17.147], [8.203, 0.927, 21.81], [0.346, 1.224, 20.793], [4.487, 4.994, 22.433], [10.507, 6.531, 15.292], [0.871, 5.331, 16.908], [9.67, 7.71, 16.828], [4.414, 3.809, 15.56], [3.644, 3.071, 22.602], [9.411, 6.63, 19.056], [8.079, 9.452, 14.722], [1.573, 6.595, 19.028], [5.716, 6.823, 22.715], [2.897, 1.202, 21.01], [1.851, 6.521, 21.17], [0.093, 4.933, 18.724], [6.633, 1.17, 16.567], [6.176, 4.35, 23.219], [9.282, 1.602, 17.452], [0.196, 8.279, 18.587], [4.165, 1.382, 16.938], [8.065, 6.474, 17.435], [7.005, 2.864, 22.3], [0.745, 2.594, 10.649], [1.581, 1.008, 17.123], [5.453, 5.997, 14.762], [2.353, 8.742, 14.164], [9.473, 1.596, 12.769], [8.895, 4.406, 17.834], [2.109, 6.789, 15.183], [1.94, 3.561, 14.876], [2.292, 5.437, 10.686], [2.691, 3.092, 17.307], [3.903, 1.607, 11.586], [8.255, 9.954, 16.846], [1.105, 3.079, 19.043], [6.64, 6.481, 19.179], [8.511, 4.374, 14.115], [3.629, 4.828, 13.23]]}, "run_times": ["melt and quench of 2 cells with the learned potential PET-MAD, 64 runs (160 atoms): 2,110 to 10,808 s each on 4 vCPUs (AMD EPYC, Intel Xeon).", "r²SCAN relaxation, 128 runs (160 atoms): 82 to 822 s each on 16 vCPUs (AMD EPYC, Intel Xeon).", "HSE06 single point, 4 runs (160 atoms): 378 to 899 s each on 16 vCPUs (AMD EPYC, Intel Xeon)."]}